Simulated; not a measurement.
{"formula": "Tl3CaPu2Te6", "space_group": "C2/m", "property": "electric field gradients and quadrupole couplings", "method": {"name": "r²SCAN+rVV10", "program": "dft", "known_error": "In our tests on 74 crystals, none a known magnet or with a U, 83 quadrupole couplings lay typically 10% from the measured ones, but small ones can be far off, and in four salts with nearly degenerate d orbitals Fe's Mössbauer splittings were mostly 1.6 to 3 times too large."}, "notes": ["The gradients are for atoms at rest. Vzz is the tensor's principal value of largest size. A coupling is the size of eQVzz/h, for the isotope's tabulated quadrupole moment Q (Stone, IAEA, INDC(NDS)-0833, 2021). A site's number counts its element's sites in the structure's order.", "Spin–orbit coupling is left out, which can move the gradients at and beside Tl, Pu and Te. In our tests it moved some heavy elements' by next to nothing, and Bi's in Bi₂Se₃ by over half.", "We haven't compared a gradient at Tl1 and Tl2 with measurement, so the known error doesn't cover it.", "The remaining notes are on the crystal's structure and ground state.", "A partly filled 5f shell has several states in r²SCAN, and a calculation can end in one that is up to 0.1 eV per atom above the lowest, with another gap and another ranking of the magnetic orders. In our tests, r²SCAN's volumes for metals with moments on plutonium ran from 6% too small to 10% too large.", "The ground state's moments on plutonium are the spins alone, without the orbital moments that spin–orbit coupling brings. The real moments on plutonium, and their order, may be quite different, and in many such metals they vanish.", "DFT can miss strong correlation in the 5f bands of plutonium, so the real states at the Fermi level may be quite different.", "r²SCAN+rVV10 can give a metal moments that are too large, or that the real one lacks, and can choose the wrong order."], "caution": "Some of these results are doubtful; see the notes after them.", "structure": {"cell": {"a": 7.8, "b": 13.427, "c": 8.412, "beta": 107.87}, "sites": [["Tl", "2a", 0, 0, 0], ["Tl", "4g", 0, 0.3359, 0], ["Ca", "2d", 0, 0.5, 0.5], ["Pu", "4h", 0, 0.1674, 0.5], ["Te", "4i", 0.2297, 0, 0.7157], ["Te", "8j", 0.2449, 0.3292, 0.7206]], "relaxed_in": "r²SCAN+rVV10", "starting_structure": "a calculated one from the Alexandria database"}, "values": {"sites": {"Tl1": {"Vzz_1e21_V_per_m2": -4.37, "asymmetry": 0.42}, "Tl2": {"Vzz_1e21_V_per_m2": -3.34, "asymmetry": 0.9}, "Ca": {"Vzz_1e21_V_per_m2": 0.36, "asymmetry": 0.31, "Vzz_axis": "at 66° to its shortest bond (to Te)", "isotope": "43Ca", "quadrupole_coupling_size_MHz": 0.352, "highest_NQR_line_MHz": 0.075}, "Pu": {"Vzz_1e21_V_per_m2": null}, "Te1": {"Vzz_1e21_V_per_m2": 5.79, "asymmetry": 0.28}, "Te2": {"Vzz_1e21_V_per_m2": 8.13, "asymmetry": 0.45}}}, "ground_state": {"method": "r²SCAN+rVV10", "program": "dft", "energy_above_hull_meV_per_atom": 18, "magnetic_order": "antiferromagnetic"}, "notes_on_the_results": {"notes": ["In 10²¹ V/m², Vzz comes out as +9.75 (asymmetry 0.70) at Pu. That isn't given as a value, since the f shell may be partly filled, and this calculation can't be relied on for which of its orbitals are filled.", "At Tl1, Tl2, Te1 and Te2, a coarser mesh of k-points may change the gradient by up to a quarter, or by 0.04 × 10²¹ V/m² where it is small.", "The gradients are those of the magnetic state, whose order, uneven filling of the orbitals or slight distortion can give a site a gradient or an asymmetry that the structure's symmetry forbids. Where it makes a site's atoms differ, the largest is given. Vzz runs from +5.71 to +8.13 at Te2. An NQR line leaves out the hyperfine field of that order, which would split it.", "Where the asymmetry is near 1, Vzz's sign and axis say little.", "The remaining notes are on the crystal's structure and ground state.", "In its magnetic order, a distortion strains the crystal by up to 0.7%, which is averaged out in the structure that is given."]}, "run_times": {"this_property": ["r²SCAN+rVV10 single point with electric field gradients, 2 runs (24 atoms, spin-polarised): 15 min (252 k-points) and 17 min (140 k-points) on 32 vCPUs (Intel Xeon)."]}}